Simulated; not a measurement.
{"formula": "Mo2Br8Cl", "space_group": "C2/m", "property": "relaxed structure and formation energy", "method": {"name": "r²SCAN+U+rVV10 (U = 2.7 eV on Mo)", "program": "dft", "known_error": "On oxides and halides with a U in our tests, it missed measured formation enthalpies by 0.03 eV per atom and volumes by 2% on average. Its competing phases and elements may have used any of our builds. Put on one zero, their energies agreed within 0.13 meV per atom in nine of ten, but about one magnetic run in fifty ended in another state."}, "notes": ["The hull is built from a list of measured and predicted phases of these elements, in the same method. Most of those were relaxed by a learned potential and then loosely by DFT, which in a few left the potential's cell as it was.", "The energies of the metals with a U, and of O₂, F₂ and Cl₂, each have a shift that is fitted to measured formation enthalpies.", "A label such as Br1 counts that element's sites, in the structure's order.", "The formation energy is relative to Mo's fitted energy, solid Br₂ and Cl₂'s fitted energy.", "Our list of phases has no other structure of this formula, so none was compared.", "Its gap is called direct or indirect in the zone of the magnetic cell, which is twice as large as the crystal's primitive cell and folds its bands.", "r²SCAN+U+rVV10 can choose the wrong magnetic order, or give one to a crystal that really has none."], "caution": "Some of these results are doubtful; see the notes after them.", "values": {"formation_energy_eV_per_atom": -0.526, "energy_above_hull_meV_per_atom": 175, "band_gap_eV": 0.15, "gap_is_direct": true, "least_direct_gap_eV": 0.15, "density_g_per_cm3": 3.88, "volume_Å3_per_atom": 33.68, "magnetic_order": "antiferromagnetic", "kind_of_order_is_decided_in_this_method": true, "net_moment_μB_per_formula_unit": 0.0, "dimensions_of_bonding": 1, "is_polar": false, "nearest_neighbours_Å": {"Mo–Br": 2.42, "Mo–Cl": 2.49}, "neighbours": {"Mo": "5 Br at 2.42 to 2.76 Å and 1 Cl at 2.49 Å [MoBr₅Cl octahedron, uneven bonds, angles 81 to 99°]", "Br1": "2 Mo at 2.55 and 2.76 Å (93° apart)", "Br2": "1 Mo at 2.42 Å", "Br3": "1 Mo at 2.46 Å", "Cl": "2 Mo at 2.49 Å (180° apart)"}, "shortest_distances_of_other_pairs_Å": {"Mo–Mo": 3.84}, "lowest_mixture_of_other_formulas": [{"formula": "MoBr3", "space_group": "R-3", "share_of_atoms": 0.606, "formation_energy_eV_per_atom": -0.895, "structure_is_by_analogy": true}, {"formula": "Br2", "share_of_atoms": 0.273}, {"formula": "MoCl3", "space_group": "C2/m", "share_of_atoms": 0.121, "formation_energy_eV_per_atom": -1.308, "structure_is_from": "the Materials Project"}], "energy_above_that_mixture_meV_per_atom": 175}, "structure": {"cell": {"a": 8.14, "b": 11.297, "c": 8.057, "beta": 90}, "sites": [["Mo", "4i", 0.1093, 0, 0.2885], ["Br", "4i", 0.2068, 0, 0.5888], ["Br", "4i", 0.3907, 0, 0.1929], ["Br", "8j", 0.0627, 0.2149, 0.2918], ["Cl", "2a", 0, 0, 0]], "relaxed_in": "r²SCAN+U+rVV10 (U = 2.7 eV on Mo)", "before_relaxation": {"source": "a calculated one from the Alexandria database", "space_group": "C2/m", "cell": {"a": 8.809, "b": 11.927, "c": 8.241, "beta": 91.4}, "sites": [["Mo", "4i", 0.105, 0, 0.2876], ["Br", "4i", 0.1919, 0, 0.5823], ["Br", "4i", 0.3641, 0, 0.1985], ["Br", "8j", 0.053, 0.2008, 0.2875], ["Cl", "2a", 0, 0, 0]]}}, "notes_on_the_results": {"notes": ["DFT reaches this structure both by itself and after a learned potential has taken the relaxation's first steps. No distortion of lower symmetry was looked for, except any that an order of spins or orbitals brings, so the crystal may be unstable against one.", "Through its 5 Br and 1 Cl, Mo shares an edge with 1 Mo, and a corner with 1 Mo (Mo–Cl–Mo 180°).", "The strongest bonds, judged by their lengths, form chains, and the shortest contact between those is Br–Br at 3.58 Å.", "Occupations of the d shells' natural orbitals, out of 1 for each spin, with U = 2.7 eV on Mo: Mo, majority 0.99, 0.87, 0.51, 0.48, 0.42 and minority 0.41, 0.36, 0.24, 0.17, 0.14.", "The electrons with a U may settle in several states, and this is the lowest that a search found in this cell.", "A U works against bonds between atoms of Mo or W, and favours moments in their place. In our tests the U stretched the Mo–Mo pairs of four halides 0.6 to 0.7 Å beyond their measured lengths, which r²SCAN alone missed by 0.2 to 0.3. It stretched two other crystals' by 0.2, and left several as they were. In this crystal, atoms of Mo or W have moments, and their polyhedra share edges or faces. Not all such neighbours really bond. But if these do, their moments, their couplings and the gap may be false, and a form with shorter bonds may be more stable.", "The gap in r²SCAN+U+rVV10 may be too narrow, but a U on Mo or W can also open a gap in a crystal that is really a metal."]}, "run_times": {"relaxation_and_ground_state": ["The learned potential PET-MAD, first guess at the structure, which DFT may not use (11 atoms): 11 s on 4 vCPUs (AMD EPYC).", "r²SCAN+U+rVV10 single point, 15 runs: from 17 s (11 atoms, 60 k-points, light settings) to 57 s (22 atoms, 9 k-points, spin-polarised, light settings) on 4 vCPUs (Intel Xeon), summing to 8.8 min.", "r²SCAN+U+rVV10 single point, 22 runs (spin-polarised): from 6 s (22 atoms, 36 k-points, light settings) to 28 s (22 atoms, 32 k-points, light settings) on 16 vCPUs, summing to 5.5 min.", "r²SCAN+U+rVV10 search for the lowest filling of the orbitals, 3 runs (spin-polarised, light settings): from 57 s (22 atoms, 9 k-points) to 5.6 min (11 atoms, 8 k-points) on 4 vCPUs (Intel Xeon), summing to 8.5 min.", "r²SCAN+U+rVV10 relaxation, 7 runs (spin-polarised): from 9 s (11 atoms, 30 k-points, 2 steps) to 79 s (11 atoms, 294 k-points, 2 steps) on 16 vCPUs, summing to 5.3 min.", "r²SCAN+U+rVV10 single point with band energies, 2 runs (22 atoms, 147 k-points, spin-polarised): 71 s (bands at 17 k-points) and 2.2 min (bands at 76 k-points) on 16 vCPUs (Intel Xeon).", "Together these used 5.0 vCPU-hours."]}}